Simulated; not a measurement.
{"formula": "CaCl2", "space_group": "Pnnm", "property": "quasiparticle band gap", "method": {"name": "G₀W₀ from r²SCAN, without phonons or spin–orbit coupling", "program": "dft", "known_error": "In our tests on 11 crystals to which it gave over 7 eV, G₀W₀ from r²SCAN missed the measured band gap by 0.45 eV on average and by up to 0.9, and was too wide in all five oxides and too narrow in three of four fluorides."}, "notes": ["Excitons absorb light below this gap: in our calculations on halides by 0.1 eV in a network with a narrow gap, as in PbI₂, and by 0.5 to 2.3 eV where the gap is wide or the complexes are separate, as in NaCl, LiF and Cs₂TiBr₆.", "The DFT code gives the quasiparticle levels, and our own scripts extrapolate them in plane waves and k-points and interpolate them onto a denser mesh of k-points.", "Coordinates of k are in the reciprocal axes of the conventional cell.", "The remaining notes are on the crystal's structure and ground state.", "A real form can lie above another if it is made at high pressure or temperature. DFT can also misrank two forms, as r²SCAN puts rutile above anatase, and hcp Co above bcc."], "caution": "Some of these results are doubtful; see the notes after them.", "values": {"band_gap_eV": 9.25, "gap_type": "direct, or nearly so", "valence_top_at": "Γ", "conduction_bottom_at": "Γ", "least_direct_gap_eV": 9.25, "numerical_error_eV": 0.06, "quasiparticle_weight_at_valence_top": 0.81, "quasiparticle_weight_at_conduction_bottom": 0.85, "gap_between_the_same_states_in_r²SCAN_eV": 6.41, "gap_between_the_same_states_with_bare_exchange_eV": 15.1}, "measured": ["Measured: band gap 10.5 eV (single crystal, XPS and quantum yield)."], "structure": {"cell": {"a": 6.16, "b": 6.463, "c": 4.124}, "sites": [["Ca", "2a", 0, 0, 0], ["Cl", "4g", 0.2628, 0.3402, 0]], "relaxed_in": "r²SCAN+rVV10", "starting_structure": "a measured one from the Crystallography Open Database"}, "ground_state": {"method": "r²SCAN+rVV10", "program": "dft", "energy_above_hull_meV_per_atom": 10, "band_gap_eV": 6.03, "magnetic_order": "none"}, "notes_on_the_results": {"notes": ["G₀W₀ starts from r²SCAN without rVV10, whose gap on this structure is 6.07 eV.", "Other k-points, in another valley or along a flat band, lie so near an edge in energy that whether the gap is direct is too close to tell. Taken at face value, the valence band is 0.02 eV lower at a point near k = (0.3, 0, 0) than at Γ.", "G₀W₀ changes the order of the bands at the bottom's k-point: another state there starts 0.34 eV lower in r²SCAN, but G₀W₀ lifts it further.", "On 32 k-points, with the screening and the empty bands cut off at 100 eV, G₀W₀'s gap is an unconverged 9.03 eV. Extrapolating the mesh, from 16 and 32 points, changes that by −0.01 eV. Extrapolating the basis, by runs with harder PAW files and cutoffs of up to 260 eV on a coarser mesh, and by a remainder that is fitted to higher cutoffs in small cells, changes it by +0.23 eV. The numerical error is about ±0.06 eV, mostly from the basis.", "The remaining notes are on the crystal's structure and ground state.", "The crystal lies 10 meV per atom above another structure of this formula, one built by analogy in space group Pbca."]}, "run_times": {"this_property": ["G₀W₀@r²SCAN quasiparticle energies with their ground state, 6 runs (6 atoms): from 12 s (4 k-points, 397 bands, 100 eV screening cutoff) to 97 s (4 k-points, 1,587 bands, 260 eV screening cutoff) on 4 vCPUs (Intel Xeon), summing to 4.2 min.", "r²SCAN+rVV10 single point with band energies (6 atoms, 54 k-points, bands at 5 k-points): 6 s on 4 vCPUs (Intel Xeon).", "Together these used 17 vCPU-minutes."]}}